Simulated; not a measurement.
{"material": "amorphous Al₀.₇Ge₀.₃O₁.₆₅ on 4H-SiC", "family": "amorphous insulators on GaN and silicon carbide", "design": {"channel": "4H-SiC", "host": "Al", "guest": "Ge", "share": 0.3, "nitrogen": 0}, "what": "one periodic stack of amorphous Al₀.₇Ge₀.₃O₁.₆₅ and 4H-SiC(0001), with two interfaces", "formula": "Al30C120Ge13H24O83Si120", "method": "Quenched from the melt with the learned potential PET-MAD, and partly relaxed in r²SCAN with the channel's inner planes held. The barriers use this stack's line-up, HSE06 edges for the channel, and dielectric-dependent PBE0 edges for the vibrating glass. The channel is two mirrored halves, whose backs are capped with hydrogen and face each other across a gap.", "check_against_measurements": {"summary": "Barriers for holes were compared with 18 photoemission values from three groups, mostly of simple oxides on GaN. A change of insulator within one group's values was 0.63 eV off, against 1.03 eV for predicting no change, but among the metal oxides alone it was hardly better than predicting no change. Barriers for electrons failed the same check (1.6 eV off, no better than no change), and oxynitrides, the interface's own dipole and the other properties are unchecked.", "properties": {"barrier for holes": {"bar": "missed, with an error in a change of 0.63 eV, where 0.5 was allowed and predicting no change gives 1.03", "least_change_taken_as_resolved": "0.65 eV"}}, "failed": {"barrier for electrons": "an error in a change of 1.63 eV, against a bar of 0.50 and 1.60 for predicting no change"}}, "known_limit": "Against 12 measured cases on GaN and SiC, ten of this method's conduction edges were within about 0.8 eV, as often high as low. MgO's was about 3 eV too low, and that of an oxide of Al and Ti 1.5 eV too high. So a change in the barrier for electrons between insulators was no better than predicting none.", "caveats": ["By our own rule, a cell is partly crystallised if its cations' strongest Bragg peak is over half a perfect crystal's. Glassy ones have 0.15 to 0.4 of it, and some lie between.", "The hybrid's gaps of these glasses can miss those of real films by about 2 eV either way. Silica's is 9.9 eV against a measured 8.9 (Afanas'ev and Stesmans, 2000), and MgO's barriers on GaN are 2.3 eV for holes and 0.1 for electrons, against a measured 1.2 and 2.8 (Supardan and colleagues, 2019)."], "against_photoemission": "This very pair wasn't compared. In the check's Al₂O₃ on 4H-SiC, the insulator's conduction edge over the channel's valence edge is 0.82 eV below one group's measured value, and the barrier for holes is 0.71 eV above one group's measured value. This design may miss by another amount.", "quench_ps": 13.8, "partly_crystallised": false, "strongest_bragg_peak_of_the_cations": 0.206, "barriers_ev": {"electrons": 0.235, "holes": 3.283}, "r2scan_gap_at_one_k_point_ev": 1.609, "largest_force_left_ev_angstrom": 0.426, "structure_from_learned_potential": {"lattice_angstrom": [[9.228, 5.328, 0.0], [-9.228, 5.328, 0.0], [0.0, 0.0, 44.445]], "sites_fractional": [["Si", 0.0005, 0.5055, 0.6159], ["Si", 0.1625, 0.8319, 0.6185], ["Si", 0.001, 0.0086, 0.6191], ["Si", 0.1706, 0.3394, 0.6174], ["Si", 0.3355, 0.6681, 0.6183], ["Si", 0.3272, 0.1685, 0.6201], ["Si", 0.4992, 0.5013, 0.6138], ["Si", 0.6682, 0.8382, 0.6179], ["Si", 0.4979, 0.0035, 0.6188], ["Si", 0.6674, 0.3361, 0.6145], ["Si", 0.8306, 0.6674, 0.6144], ["Si", 0.8322, 0.1726, 0.6191], ["C", 0.1691, 0.6698, 0.6031], ["C", 0.3293, 0.0018, 0.6048], ["C", 0.1665, 0.1713, 0.6029], ["C", 0.3336, 0.5029, 0.6019], ["C", 0.5001, 0.8365, 0.604], ["C", 0.4975, 0.332, 0.6026], ["C", 0.6652, 0.6705, 0.6016], ["C", 0.8335, 0.0056, 0.604], ["C", 0.6658, 0.1682, 0.6028], ["C", 0.834, 0.5019, 0.6006], ["C", 0.9989, 0.838, 0.6037], ["C", 0.0012, 0.337, 0.6039], ["Si", 0.1676, 0.6676, 0.5604], ["Si", 0.3323, 0.0003, 0.5613], ["Si", 0.1666, 0.1672, 0.5606], ["Si", 0.3329, 0.5003, 0.5597], ["Si", 0.4998, 0.834, 0.5609], ["Si", 0.4987, 0.332, 0.56], ["Si", 0.6665, 0.6679, 0.5595], ["Si", 0.8335, 0.0013, 0.561], ["Si", 0.6665, 0.1663, 0.5603], ["Si", 0.8337, 0.5001, 0.5591], ["Si", 0.0004, 0.835, 0.5607], ["Si", 0.0001, 0.3334, 0.5607], ["C", 0.1667, 0.5, 0.5459], ["C", 0.3333, 0.8333, 0.5459], ["C", 0.1667, 1.0, 0.5459], ["C", 0.3333, 0.3333, 0.5459], ["C", 0.5, 0.6667, 0.5459], ["C", 0.5, 0.1667, 0.5459], ["C", 0.6667, 0.5, 0.5459], ["C", 0.8333, 0.8333, 0.5459], ["C", 0.6667, 1.0, 0.5459], ["C", 0.8333, 0.3333, 0.5459], ["C", 0.0, 0.6667, 0.5459], ["C", 0.0, 0.1667, 0.5459], ["Si", 0.1667, 0.5, 0.5033], ["Si", 0.3333, 0.8333, 0.5033], ["Si", 0.1667, 1.0, 0.5033], ["Si", 0.3333, 0.3333, 0.5033], ["Si", 0.5, 0.6667, 0.5033], ["Si", 0.5, 0.1667, 0.5033], ["Si", 0.6667, 0.5, 0.5033], ["Si", 0.8333, 0.8333, 0.5033], ["Si", 0.6667, 1.0, 0.5033], ["Si", 0.8333, 0.3333, 0.5033], ["Si", 0.0, 0.6667, 0.5033], ["Si", 0.0, 0.1667, 0.5033], ["C", 0.1667, 0.6667, 0.4891], ["C", 0.3333, 0.0, 0.4891], ["C", 0.1667, 0.1667, 0.4891], ["C", 0.3333, 0.5, 0.4891], ["C", 0.5, 0.8333, 0.4891], ["C", 0.5, 0.3333, 0.4891], ["C", 0.6667, 0.6667, 0.4891], ["C", 0.8333, 0.0, 0.4891], ["C", 0.6667, 0.1667, 0.4891], ["C", 0.8333, 0.5, 0.4891], ["C", 0.0, 0.8333, 0.4891], ["C", 0.0, 0.3333, 0.4891], ["Si", 0.1667, 0.6667, 0.4466], ["Si", 0.3333, 0.0, 0.4466], ["Si", 0.1667, 0.1667, 0.4466], ["Si", 0.3333, 0.5, 0.4466], ["Si", 0.5, 0.8333, 0.4466], ["Si", 0.5, 0.3333, 0.4466], ["Si", 0.6667, 0.6667, 0.4466], ["Si", 0.8333, 0.0, 0.4466], ["Si", 0.6667, 0.1667, 0.4466], ["Si", 0.8333, 0.5, 0.4466], ["Si", 0.0, 0.8333, 0.4466], ["Si", 0.0, 0.3333, 0.4466], ["C", 1.0, 0.5, 0.4326], ["C", 0.1667, 0.8333, 0.4326], ["C", 0.0, 0.0, 0.4326], ["C", 0.1667, 0.3333, 0.4326], ["C", 0.3333, 0.6667, 0.4326], ["C", 0.3333, 0.1667, 0.4326], ["C", 0.5, 0.5, 0.4326], ["C", 0.6667, 0.8333, 0.4326], ["C", 0.5, 1.0, 0.4326], ["C", 0.6667, 0.3333, 0.4326], ["C", 0.8333, 0.6667, 0.4326], ["C", 0.8333, 0.1667, 0.4326], ["Si", 1.0, 0.5, 0.39], ["Si", 0.1667, 0.8333, 0.39], ["Si", 0.0, 0.0, 0.39], ["Si", 0.1667, 0.3333, 0.39], ["Si", 0.3333, 0.6667, 0.39], ["Si", 0.3333, 0.1667, 0.39], ["Si", 0.5, 0.5, 0.39], ["Si", 0.6667, 0.8333, 0.39], ["Si", 0.5, 1.0, 0.39], ["Si", 0.6667, 0.3333, 0.39], ["Si", 0.8333, 0.6667, 0.39], ["Si", 0.8333, 0.1667, 0.39], ["C", 0.1667, 0.6667, 0.3758], ["C", 0.3333, 0.0, 0.3758], ["C", 0.1667, 0.1667, 0.3758], ["C", 0.3333, 0.5, 0.3758], ["C", 0.5, 0.8333, 0.3758], ["C", 0.5, 0.3333, 0.3758], ["C", 0.6667, 0.6667, 0.3758], ["C", 0.8333, 0.0, 0.3758], ["C", 0.6667, 0.1667, 0.3758], ["C", 0.8333, 0.5, 0.3758], ["C", 0.0, 0.8333, 0.3758], ["C", 0.0, 0.3333, 0.3758], ["H", 0.1667, 0.6667, 0.3517], ["H", 0.3333, 0.0, 0.3517], ["H", 0.1667, 0.1667, 0.3517], ["H", 0.3333, 0.5, 0.3517], ["H", 0.5, 0.8333, 0.3517], ["H", 0.5, 0.3333, 0.3517], ["H", 0.6667, 0.6667, 0.3517], ["H", 0.8333, 0.0, 0.3517], ["H", 0.6667, 0.1667, 0.3517], ["H", 0.8333, 0.5, 0.3517], ["H", 0.0, 0.8333, 0.3517], ["H", 0.0, 0.3333, 0.3517], ["Si", 0.0, 0.5036, 0.0009], ["Si", 0.1639, 0.833, 0.9985], ["Si", 0.9991, 0.0098, 0.9987], ["Si", 0.171, 0.3406, 0.0009], ["Si", 0.3302, 0.6665, 0.0008], ["Si", 0.3364, 0.1665, 0.9982], ["Si", 0.5017, 0.5001, 0.0011], ["Si", 0.6635, 0.8289, 0.0002], ["Si", 0.5035, 0.0038, 0.0001], ["Si", 0.6666, 0.3374, 0.0009], ["Si", 0.8329, 0.6695, 0.0008], ["Si", 0.832, 0.1725, 0.9997], ["C", 0.1656, 0.6697, 0.0149], ["C", 0.3322, 0.9992, 0.0129], ["C", 0.1698, 0.1706, 0.0128], ["C", 0.3365, 0.5032, 0.0149], ["C", 0.4993, 0.8343, 0.0136], ["C", 0.4981, 0.3325, 0.0144], ["C", 0.6667, 0.6663, 0.0152], ["C", 0.8303, 0.0022, 0.0131], ["C", 0.6673, 0.1707, 0.0148], ["C", 0.8336, 0.5034, 0.0146], ["C", 0.9998, 0.8397, 0.0127], ["C", 0.0013, 0.3361, 0.0142], ["Si", 0.1666, 0.6676, 0.0568], ["Si", 0.3329, 0.9997, 0.056], ["Si", 0.1675, 0.1671, 0.0561], ["Si", 0.334, 0.5005, 0.057], ["Si", 0.4998, 0.8336, 0.0564], ["Si", 0.4992, 0.3327, 0.0568], ["Si", 0.6667, 0.6664, 0.0571], ["Si", 0.8328, 0.0003, 0.0562], ["Si", 0.6669, 0.1673, 0.0569], ["Si", 0.8334, 0.5006, 0.0569], ["Si", 0.0001, 0.8348, 0.056], ["Si", 0.0001, 0.3337, 0.0567], ["C", 0.1667, 0.5, 0.0707], ["C", 0.3333, 0.8333, 0.0707], ["C", 0.1667, 1.0, 0.0707], ["C", 0.3333, 0.3333, 0.0707], ["C", 0.5, 0.6667, 0.0707], ["C", 0.5, 0.1667, 0.0707], ["C", 0.6667, 0.5, 0.0707], ["C", 0.8333, 0.8333, 0.0707], ["C", 0.6667, 1.0, 0.0707], ["C", 0.8333, 0.3333, 0.0707], ["C", 0.0, 0.6667, 0.0707], ["C", 0.0, 0.1667, 0.0707], ["Si", 0.1667, 0.5, 0.1133], ["Si", 0.3333, 0.8333, 0.1133], ["Si", 0.1667, 1.0, 0.1133], ["Si", 0.3333, 0.3333, 0.1133], ["Si", 0.5, 0.6667, 0.1133], ["Si", 0.5, 0.1667, 0.1133], ["Si", 0.6667, 0.5, 0.1133], ["Si", 0.8333, 0.8333, 0.1133], ["Si", 0.6667, 1.0, 0.1133], ["Si", 0.8333, 0.3333, 0.1133], ["Si", 0.0, 0.6667, 0.1133], ["Si", 0.0, 0.1667, 0.1133], ["C", 0.1667, 0.6667, 0.1275], ["C", 0.3333, 0.0, 0.1275], ["C", 0.1667, 0.1667, 0.1275], ["C", 0.3333, 0.5, 0.1275], ["C", 0.5, 0.8333, 0.1275], ["C", 0.5, 0.3333, 0.1275], ["C", 0.6667, 0.6667, 0.1275], ["C", 0.8333, 0.0, 0.1275], ["C", 0.6667, 0.1667, 0.1275], ["C", 0.8333, 0.5, 0.1275], ["C", 0.0, 0.8333, 0.1275], ["C", 0.0, 0.3333, 0.1275], ["Si", 0.1667, 0.6667, 0.17], ["Si", 0.3333, 0.0, 0.17], ["Si", 0.1667, 0.1667, 0.17], ["Si", 0.3333, 0.5, 0.17], ["Si", 0.5, 0.8333, 0.17], ["Si", 0.5, 0.3333, 0.17], ["Si", 0.6667, 0.6667, 0.17], ["Si", 0.8333, 0.0, 0.17], ["Si", 0.6667, 0.1667, 0.17], ["Si", 0.8333, 0.5, 0.17], ["Si", 0.0, 0.8333, 0.17], ["Si", 0.0, 0.3333, 0.17], ["C", 1.0, 0.5, 0.184], ["C", 0.1667, 0.8333, 0.184], ["C", 0.0, 0.0, 0.184], ["C", 0.1667, 0.3333, 0.184], ["C", 0.3333, 0.6667, 0.184], ["C", 0.3333, 0.1667, 0.184], ["C", 0.5, 0.5, 0.184], ["C", 0.6667, 0.8333, 0.184], ["C", 0.5, 1.0, 0.184], ["C", 0.6667, 0.3333, 0.184], ["C", 0.8333, 0.6667, 0.184], ["C", 0.8333, 0.1667, 0.184], ["Si", 1.0, 0.5, 0.2266], ["Si", 0.1667, 0.8333, 0.2266], ["Si", 0.0, 0.0, 0.2266], ["Si", 0.1667, 0.3333, 0.2266], ["Si", 0.3333, 0.6667, 0.2266], ["Si", 0.3333, 0.1667, 0.2266], ["Si", 0.5, 0.5, 0.2266], ["Si", 0.6667, 0.8333, 0.2266], ["Si", 0.5, 1.0, 0.2266], ["Si", 0.6667, 0.3333, 0.2266], ["Si", 0.8333, 0.6667, 0.2266], ["Si", 0.8333, 0.1667, 0.2266], ["C", 0.1667, 0.6667, 0.2408], ["C", 0.3333, 0.0, 0.2408], ["C", 0.1667, 0.1667, 0.2408], ["C", 0.3333, 0.5, 0.2408], ["C", 0.5, 0.8333, 0.2408], ["C", 0.5, 0.3333, 0.2408], ["C", 0.6667, 0.6667, 0.2408], ["C", 0.8333, 0.0, 0.2408], ["C", 0.6667, 0.1667, 0.2408], ["C", 0.8333, 0.5, 0.2408], ["C", 0.0, 0.8333, 0.2408], ["C", 0.0, 0.3333, 0.2408], ["H", 0.1667, 0.6667, 0.2649], ["H", 0.3333, 0.0, 0.2649], ["H", 0.1667, 0.1667, 0.2649], ["H", 0.3333, 0.5, 0.2649], ["H", 0.5, 0.8333, 0.2649], ["H", 0.5, 0.3333, 0.2649], ["H", 0.6667, 0.6667, 0.2649], ["H", 0.8333, 0.0, 0.2649], ["H", 0.6667, 0.1667, 0.2649], ["H", 0.8333, 0.5, 0.2649], ["H", 0.0, 0.8333, 0.2649], ["H", 0.0, 0.3333, 0.2649], ["Al", 0.686, 0.6256, 0.7881], ["O", 0.3464, 0.9901, 0.7123], ["Ge", 0.9221, 0.3023, 0.8907], ["O", 0.5124, 0.2855, 0.8219], ["O", 0.7878, 0.5182, 0.8603], ["O", 0.6322, 0.4704, 0.705], ["Ge", 0.7506, 0.2027, 0.7756], ["Al", 0.8697, 0.9756, 0.803], ["O", 0.1356, 0.6706, 0.7096], ["O", 0.5188, 0.0209, 0.9636], ["O", 0.8284, 0.1881, 0.963], ["O", 0.8189, 0.8937, 0.7151], ["O", 0.5019, 0.4988, 0.7995], ["O", 0.999, 0.036, 0.9618], ["O", 0.0489, 0.8496, 0.8062], ["Al", 0.4258, 0.1153, 0.8421], ["O", 0.8917, 0.1905, 0.8599], ["O", 0.2586, 0.3822, 0.8668], ["Ge", 0.2047, 0.3615, 0.736], ["O", 0.5759, 0.6198, 0.8646], ["O", 0.8128, 0.3392, 0.9117], ["Al", 0.6614, 0.3501, 0.7285], ["O", 0.563, 0.1081, 0.7747], ["O", 0.3427, 0.6496, 0.6546], ["O", 0.7771, 0.287, 0.8155], ["O", 0.7534, 0.7862, 0.9109], ["O", 0.0883, 0.4256, 0.7439], ["Al", 0.7813, 0.3023, 0.6765], ["Ge", 0.3763, 0.5641, 0.7922], ["Al", 0.6034, 0.7584, 0.8374], ["O", 0.582, 0.122, 0.8573], ["Al", 0.5295, 0.5248, 0.729], ["O", 0.0529, 0.0859, 0.9001], ["O", 0.6756, 0.3532, 0.6521], ["Ge", 0.982, 0.1391, 0.933], ["Al", 0.1447, 0.0595, 0.7665], ["O", 0.8296, 0.6685, 0.9631], ["O", 0.0134, 0.0368, 0.6553], ["Al", 0.3723, 0.5224, 0.6736], ["O", 0.6155, 0.5208, 0.9145], ["O", 0.7588, 0.0567, 0.8046], ["O", 0.5801, 0.9289, 0.708], ["Al", 0.22, 0.2068, 0.8816], ["Ge", 0.7237, 0.1111, 0.8402], ["O", 0.8236, 0.1472, 0.7475], ["O", 0.6823, 0.8414, 0.6544], ["O", 0.1011, 0.6247, 0.8128], ["O", 0.6888, 0.9249, 0.8582], ["O", 0.5032, 0.4977, 0.6515], ["O", 0.8123, 0.6428, 0.6503], ["O", 0.003, 0.5149, 0.9643], ["Al", 0.432, 0.4914, 0.8898], ["O", 0.3684, 0.3121, 0.9068], ["O", 0.9899, 0.5095, 0.6531], ["O", 0.1959, 0.3529, 0.6551], ["O", 0.6343, 0.2085, 0.7033], ["Ge", 0.0534, 0.9196, 0.843], ["O", 0.6535, 0.7996, 0.9639], ["Al", 0.3872, 0.9865, 0.7814], ["O", 0.9685, 0.6512, 0.7541], ["Ge", 0.6544, 0.8349, 0.6931], ["Ge", 0.6787, 0.6704, 0.9432], ["O", 0.151, 0.8227, 0.9615], ["O", 0.3085, 0.0993, 0.7853], ["O", 0.3809, 0.5416, 0.7532], ["O", 0.5187, 0.4971, 0.9638], ["O", 0.3581, 0.8953, 0.9095], ["Al", 0.398, 0.0254, 0.9365], ["O", 0.5328, 0.6496, 0.6997], ["Ge", 0.0178, 0.6578, 0.6772], ["O", 0.3603, 0.9397, 0.8223], ["O", 0.2364, 0.26, 0.765], ["O", 0.6621, 0.3386, 0.9641], ["O", 0.3335, 0.404, 0.7063], ["O", 0.5294, 0.3661, 0.7524], ["O", 0.9594, 0.0144, 0.7682], ["O", 0.315, 0.651, 0.9646], ["O", 0.709, 0.6635, 0.75], ["O", 0.0081, 0.0504, 0.8305], ["O", 0.0284, 0.4662, 0.8675], ["Al", 0.9111, 0.0668, 0.7324], ["O", 0.1779, 0.3542, 0.9638], ["Al", 0.8903, 0.7676, 0.7316], ["Ge", 0.2319, 0.7645, 0.8341], ["O", 0.8191, 0.075, 0.9124], ["Al", 0.1855, 0.4775, 0.8477], ["Al", 0.1585, 0.1836, 0.6739], ["O", 0.2499, 0.0818, 0.8579], ["Al", 0.5016, 0.3312, 0.9359], ["O", 0.3561, 0.1652, 0.961], ["Al", 0.97, 0.5968, 0.8745], ["Al", 0.6981, 0.22, 0.9401], ["Al", 0.6604, 0.5028, 0.6674], ["Al", 0.833, 0.9487, 0.886], ["O", 0.4592, 0.7277, 0.8124], ["O", 0.5327, 0.1898, 0.9205], ["O", 0.3589, 0.5844, 0.912], ["O", 0.2162, 0.4543, 0.8106], ["Al", 0.7096, 0.4043, 0.827], ["O", 0.5003, 0.013, 0.6546], ["O", 0.2725, 0.8244, 0.7643], ["O", 0.0802, 0.184, 0.713], ["O", 0.9219, 0.653, 0.9076], ["O", 0.1444, 0.8089, 0.6551], ["O", 0.873, 0.4466, 0.7023], ["Ge", 0.2068, 0.8405, 0.729], ["Al", 0.0219, 0.6623, 0.9402], ["Al", 0.5043, 0.0274, 0.6934], ["O", 0.0902, 0.9169, 0.7391], ["O", 0.1424, 0.6158, 0.9183], ["Al", 0.422, 0.2997, 0.7847], ["O", 0.9262, 0.7231, 0.6976], ["O", 0.796, 0.3713, 0.7567], ["Al", 0.3141, 0.7246, 0.9003], ["O", 0.8906, 0.8292, 0.8657], ["O", 0.3094, 0.1767, 0.6566], ["O", 0.1086, 0.7795, 0.86], ["O", 0.0645, 0.3276, 0.9171], ["O", 0.7375, 0.7868, 0.8091], ["Al", 0.9844, 0.6695, 0.7928], ["Ge", 0.1984, 0.5033, 0.9399], ["Al", 0.7562, 0.6472, 0.8849], ["O", 0.8281, 0.1941, 0.6555], ["O", 0.7942, 0.5594, 0.803], ["O", 0.2935, 0.6767, 0.8603], ["Al", 0.9767, 0.4997, 0.7356]]}, "structure_after_r2scan": {"lattice_angstrom": [[9.228, 5.328, 0.0], [-9.228, 5.328, 0.0], [0.0, 0.0, 44.445]], "sites_fractional": [["Si", 0.001, 0.5025, 0.616], ["Si", 0.1648, 0.83, 0.6175], ["Si", 0.0013, 0.0039, 0.618], ["Si", 0.1711, 0.3349, 0.6169], ["Si", 0.3371, 0.6634, 0.6183], ["Si", 0.3295, 0.1644, 0.6186], ["Si", 0.5013, 0.4978, 0.6134], ["Si", 0.6684, 0.8342, 0.6171], ["Si", 0.4973, 0.9985, 0.6186], ["Si", 0.6684, 0.3319, 0.614], ["Si", 0.8308, 0.665, 0.6148], ["Si", 0.8319, 0.167, 0.6183], ["C", 0.1704, 0.6665, 0.6032], ["C", 0.331, 0.9985, 0.604], ["C", 0.1672, 0.168, 0.6024], ["C", 0.3346, 0.499, 0.6019], ["C", 0.5003, 0.8331, 0.6039], ["C", 0.4993, 0.3294, 0.6022], ["C", 0.6659, 0.6677, 0.6014], ["C", 0.8338, 0.0015, 0.6035], ["C", 0.6652, 0.1638, 0.6027], ["C", 0.8346, 0.4996, 0.6009], ["C", 0.9997, 0.8342, 0.6035], ["C", 0.0016, 0.3339, 0.6041], ["Si", 0.1679, 0.6669, 0.5604], ["Si", 0.3327, 0.9997, 0.5609], ["Si", 0.1667, 0.1668, 0.5602], ["Si", 0.3331, 0.4998, 0.5597], ["Si", 0.4997, 0.8332, 0.5608], ["Si", 0.4991, 0.3316, 0.5597], ["Si", 0.6665, 0.6674, 0.5594], ["Si", 0.8335, 0.0006, 0.5606], ["Si", 0.6662, 0.1655, 0.5602], ["Si", 0.8338, 0.5, 0.5592], ["Si", 0.0002, 0.834, 0.5605], ["Si", 0.0002, 0.333, 0.5606], ["C", 0.1667, 0.5, 0.5459], ["C", 0.3333, 0.8333, 0.5459], ["C", 0.1667, 1.0, 0.5459], ["C", 0.3333, 0.3333, 0.5459], ["C", 0.5, 0.6667, 0.5459], ["C", 0.5, 0.1667, 0.5459], ["C", 0.6667, 0.5, 0.5459], ["C", 0.8333, 0.8333, 0.5459], ["C", 0.6667, 1.0, 0.5459], ["C", 0.8333, 0.3333, 0.5459], ["C", 0.0, 0.6667, 0.5459], ["C", 0.0, 0.1667, 0.5459], ["Si", 0.1667, 0.5, 0.5033], ["Si", 0.3333, 0.8333, 0.5033], ["Si", 0.1667, 1.0, 0.5033], ["Si", 0.3333, 0.3333, 0.5033], ["Si", 0.5, 0.6667, 0.5033], ["Si", 0.5, 0.1667, 0.5033], ["Si", 0.6667, 0.5, 0.5033], ["Si", 0.8333, 0.8333, 0.5033], ["Si", 0.6667, 1.0, 0.5033], ["Si", 0.8333, 0.3333, 0.5033], ["Si", 0.0, 0.6667, 0.5033], ["Si", 0.0, 0.1667, 0.5033], ["C", 0.1667, 0.6667, 0.4891], ["C", 0.3333, 0.0, 0.4891], ["C", 0.1667, 0.1667, 0.4891], ["C", 0.3333, 0.5, 0.4891], ["C", 0.5, 0.8333, 0.4891], ["C", 0.5, 0.3333, 0.4891], ["C", 0.6667, 0.6667, 0.4891], ["C", 0.8333, 0.0, 0.4891], ["C", 0.6667, 0.1667, 0.4891], ["C", 0.8333, 0.5, 0.4891], ["C", 0.0, 0.8333, 0.4891], ["C", 0.0, 0.3333, 0.4891], ["Si", 0.1667, 0.6667, 0.4466], ["Si", 0.3333, 0.0, 0.4466], ["Si", 0.1667, 0.1667, 0.4466], ["Si", 0.3333, 0.5, 0.4466], ["Si", 0.5, 0.8333, 0.4466], ["Si", 0.5, 0.3333, 0.4466], ["Si", 0.6667, 0.6667, 0.4466], ["Si", 0.8333, 0.0, 0.4466], ["Si", 0.6667, 0.1667, 0.4466], ["Si", 0.8333, 0.5, 0.4466], ["Si", 0.0, 0.8333, 0.4466], ["Si", 0.0, 0.3333, 0.4466], ["C", 1.0, 0.5, 0.4326], ["C", 0.1667, 0.8333, 0.4326], ["C", 0.0, 0.0, 0.4326], ["C", 0.1667, 0.3333, 0.4326], ["C", 0.3333, 0.6667, 0.4326], ["C", 0.3333, 0.1667, 0.4326], ["C", 0.5, 0.5, 0.4326], ["C", 0.6667, 0.8333, 0.4326], ["C", 0.5, 1.0, 0.4326], ["C", 0.6667, 0.3333, 0.4326], ["C", 0.8333, 0.6667, 0.4326], ["C", 0.8333, 0.1667, 0.4326], ["Si", 1.0, 0.5, 0.39], ["Si", 0.1667, 0.8333, 0.39], ["Si", 0.0, 0.0, 0.39], ["Si", 0.1667, 0.3333, 0.39], ["Si", 0.3333, 0.6667, 0.39], ["Si", 0.3333, 0.1667, 0.39], ["Si", 0.5, 0.5, 0.39], ["Si", 0.6667, 0.8333, 0.39], ["Si", 0.5, 1.0, 0.39], ["Si", 0.6667, 0.3333, 0.39], ["Si", 0.8333, 0.6667, 0.39], ["Si", 0.8333, 0.1667, 0.39], ["C", 0.1667, 0.6667, 0.3758], ["C", 0.3333, 0.0, 0.3758], ["C", 0.1667, 0.1667, 0.3758], ["C", 0.3333, 0.5, 0.3758], ["C", 0.5, 0.8333, 0.3758], ["C", 0.5, 0.3333, 0.3758], ["C", 0.6667, 0.6667, 0.3758], ["C", 0.8333, 0.0, 0.3758], ["C", 0.6667, 0.1667, 0.3758], ["C", 0.8333, 0.5, 0.3758], ["C", 0.0, 0.8333, 0.3758], ["C", 0.0, 0.3333, 0.3758], ["H", 0.1667, 0.6667, 0.3517], ["H", 0.3333, 0.0, 0.3517], ["H", 0.1667, 0.1667, 0.3517], ["H", 0.3333, 0.5, 0.3517], ["H", 0.5, 0.8333, 0.3517], ["H", 0.5, 0.3333, 0.3517], ["H", 0.6667, 0.6667, 0.3517], ["H", 0.8333, 0.0, 0.3517], ["H", 0.6667, 0.1667, 0.3517], ["H", 0.8333, 0.5, 0.3517], ["H", 0.0, 0.8333, 0.3517], ["H", 0.0, 0.3333, 0.3517], ["Si", 0.9989, 0.501, 0.0007], ["Si", 0.1635, 0.8309, 0.9985], ["Si", 0.0, 0.0054, 0.9989], ["Si", 0.1685, 0.3353, 0.001], ["Si", 0.3286, 0.6629, 0.0003], ["Si", 0.339, 0.166, 0.9977], ["Si", 0.501, 0.4985, 0.001], ["Si", 0.6626, 0.827, 0.9994], ["Si", 0.4997, 0.9975, 0.0002], ["Si", 0.6676, 0.3371, 0.001], ["Si", 0.833, 0.6679, 0.0012], ["Si", 0.8289, 0.1702, 0.9985], ["C", 0.1652, 0.6671, 0.0145], ["C", 0.3309, 0.9975, 0.0128], ["C", 0.17, 0.1678, 0.0126], ["C", 0.3348, 0.4999, 0.0144], ["C", 0.4983, 0.8301, 0.0136], ["C", 0.4991, 0.3321, 0.0143], ["C", 0.6663, 0.6649, 0.0149], ["C", 0.8302, 0.0008, 0.012], ["C", 0.6644, 0.1677, 0.0143], ["C", 0.8339, 0.502, 0.0148], ["C", 0.9997, 0.837, 0.0131], ["C", 0.9997, 0.3332, 0.0137], ["Si", 0.1665, 0.6671, 0.0566], ["Si", 0.3324, 0.9995, 0.0559], ["Si", 0.1677, 0.1666, 0.0561], ["Si", 0.3338, 0.5002, 0.0569], ["Si", 0.4995, 0.8325, 0.0563], ["Si", 0.4993, 0.3325, 0.0567], ["Si", 0.6665, 0.6662, 0.057], ["Si", 0.8325, 0.0002, 0.0558], ["Si", 0.6663, 0.1669, 0.0566], ["Si", 0.8334, 0.5004, 0.057], ["Si", 0.0001, 0.8344, 0.0562], ["Si", 0.9997, 0.3332, 0.0564], ["C", 0.1667, 0.5, 0.0707], ["C", 0.3333, 0.8333, 0.0707], ["C", 0.1667, 1.0, 0.0707], ["C", 0.3333, 0.3333, 0.0707], ["C", 0.5, 0.6667, 0.0707], ["C", 0.5, 0.1667, 0.0707], ["C", 0.6667, 0.5, 0.0707], ["C", 0.8333, 0.8333, 0.0707], ["C", 0.6667, 1.0, 0.0707], ["C", 0.8333, 0.3333, 0.0707], ["C", 0.0, 0.6667, 0.0707], ["C", 0.0, 0.1667, 0.0707], ["Si", 0.1667, 0.5, 0.1133], ["Si", 0.3333, 0.8333, 0.1133], ["Si", 0.1667, 1.0, 0.1133], ["Si", 0.3333, 0.3333, 0.1133], ["Si", 0.5, 0.6667, 0.1133], ["Si", 0.5, 0.1667, 0.1133], ["Si", 0.6667, 0.5, 0.1133], ["Si", 0.8333, 0.8333, 0.1133], ["Si", 0.6667, 1.0, 0.1133], ["Si", 0.8333, 0.3333, 0.1133], ["Si", 0.0, 0.6667, 0.1133], ["Si", 0.0, 0.1667, 0.1133], ["C", 0.1667, 0.6667, 0.1275], ["C", 0.3333, 0.0, 0.1275], ["C", 0.1667, 0.1667, 0.1275], ["C", 0.3333, 0.5, 0.1275], ["C", 0.5, 0.8333, 0.1275], ["C", 0.5, 0.3333, 0.1275], ["C", 0.6667, 0.6667, 0.1275], ["C", 0.8333, 0.0, 0.1275], ["C", 0.6667, 0.1667, 0.1275], ["C", 0.8333, 0.5, 0.1275], ["C", 0.0, 0.8333, 0.1275], ["C", 0.0, 0.3333, 0.1275], ["Si", 0.1667, 0.6667, 0.17], ["Si", 0.3333, 0.0, 0.17], ["Si", 0.1667, 0.1667, 0.17], ["Si", 0.3333, 0.5, 0.17], ["Si", 0.5, 0.8333, 0.17], ["Si", 0.5, 0.3333, 0.17], ["Si", 0.6667, 0.6667, 0.17], ["Si", 0.8333, 0.0, 0.17], ["Si", 0.6667, 0.1667, 0.17], ["Si", 0.8333, 0.5, 0.17], ["Si", 0.0, 0.8333, 0.17], ["Si", 0.0, 0.3333, 0.17], ["C", 1.0, 0.5, 0.184], ["C", 0.1667, 0.8333, 0.184], ["C", 0.0, 0.0, 0.184], ["C", 0.1667, 0.3333, 0.184], ["C", 0.3333, 0.6667, 0.184], ["C", 0.3333, 0.1667, 0.184], ["C", 0.5, 0.5, 0.184], ["C", 0.6667, 0.8333, 0.184], ["C", 0.5, 1.0, 0.184], ["C", 0.6667, 0.3333, 0.184], ["C", 0.8333, 0.6667, 0.184], ["C", 0.8333, 0.1667, 0.184], ["Si", 1.0, 0.5, 0.2266], ["Si", 0.1667, 0.8333, 0.2266], ["Si", 0.0, 0.0, 0.2266], ["Si", 0.1667, 0.3333, 0.2266], ["Si", 0.3333, 0.6667, 0.2266], ["Si", 0.3333, 0.1667, 0.2266], ["Si", 0.5, 0.5, 0.2266], ["Si", 0.6667, 0.8333, 0.2266], ["Si", 0.5, 1.0, 0.2266], ["Si", 0.6667, 0.3333, 0.2266], ["Si", 0.8333, 0.6667, 0.2266], ["Si", 0.8333, 0.1667, 0.2266], ["C", 0.1667, 0.6667, 0.2408], ["C", 0.3333, 0.0, 0.2408], ["C", 0.1667, 0.1667, 0.2408], ["C", 0.3333, 0.5, 0.2408], ["C", 0.5, 0.8333, 0.2408], ["C", 0.5, 0.3333, 0.2408], ["C", 0.6667, 0.6667, 0.2408], ["C", 0.8333, 0.0, 0.2408], ["C", 0.6667, 0.1667, 0.2408], ["C", 0.8333, 0.5, 0.2408], ["C", 0.0, 0.8333, 0.2408], ["C", 0.0, 0.3333, 0.2408], ["H", 0.1667, 0.6667, 0.2649], ["H", 0.3333, 0.0, 0.2649], ["H", 0.1667, 0.1667, 0.2649], ["H", 0.3333, 0.5, 0.2649], ["H", 0.5, 0.8333, 0.2649], ["H", 0.5, 0.3333, 0.2649], ["H", 0.6667, 0.6667, 0.2649], ["H", 0.8333, 0.0, 0.2649], ["H", 0.6667, 0.1667, 0.2649], ["H", 0.8333, 0.5, 0.2649], ["H", 0.0, 0.8333, 0.2649], ["H", 0.0, 0.3333, 0.2649], ["Al", 0.704, 0.5979, 0.7875], ["O", 0.3168, 0.9312, 0.7137], ["Ge", 0.9392, 0.2603, 0.8896], ["O", 0.5249, 0.2571, 0.8212], ["O", 0.7912, 0.4904, 0.8622], ["O", 0.6425, 0.4562, 0.7044], ["Ge", 0.7565, 0.1759, 0.7752], ["Al", 0.8797, 0.9479, 0.8003], ["O", 0.1398, 0.6323, 0.7076], ["O", 0.5043, 0.9925, 0.9641], ["O", 0.8214, 0.19, 0.9622], ["O", 0.8237, 0.8827, 0.7122], ["O", 0.5204, 0.4726, 0.7984], ["O", 0.0051, 0.022, 0.9615], ["O", 0.0892, 0.795, 0.8115], ["Al", 0.44, 0.089, 0.8425], ["O", 0.9045, 0.1452, 0.8584], ["O", 0.2753, 0.3744, 0.8649], ["Ge", 0.2204, 0.3353, 0.7352], ["O", 0.5896, 0.602, 0.8641], ["O", 0.8486, 0.3417, 0.9071], ["Al", 0.6757, 0.333, 0.7272], ["O", 0.5701, 0.0798, 0.7767], ["O", 0.3464, 0.6404, 0.6546], ["O", 0.7906, 0.262, 0.8162], ["O", 0.7554, 0.7761, 0.9105], ["O", 0.0944, 0.3861, 0.7422], ["Al", 0.7535, 0.2633, 0.6765], ["Ge", 0.392, 0.5352, 0.7919], ["Al", 0.6155, 0.7333, 0.8361], ["O", 0.6017, 0.1061, 0.8578], ["Al", 0.5395, 0.5057, 0.7283], ["O", 0.0992, 0.0799, 0.9009], ["O", 0.6765, 0.3437, 0.6518], ["Ge", 0.0332, 0.1352, 0.9314], ["Al", 0.1512, 0.0351, 0.7673], ["O", 0.8319, 0.6677, 0.9633], ["O", 0.0149, 0.0291, 0.6542], ["Al", 0.374, 0.5093, 0.673], ["O", 0.6233, 0.5149, 0.9155], ["O", 0.7744, 0.0339, 0.8034], ["O", 0.5714, 0.9081, 0.7074], ["Al", 0.2495, 0.2017, 0.8791], ["Ge", 0.7355, 0.0877, 0.8389], ["O", 0.818, 0.1186, 0.7451], ["O", 0.6822, 0.8345, 0.6537], ["O", 0.1165, 0.575, 0.8168], ["O", 0.6894, 0.8996, 0.8569], ["O", 0.5069, 0.4898, 0.6511], ["O", 0.8112, 0.6428, 0.6508], ["O", 0.9944, 0.5066, 0.9638], ["Al", 0.4413, 0.4832, 0.8892], ["O", 0.3894, 0.3065, 0.905], ["O", 0.9948, 0.5093, 0.6532], ["O", 0.1992, 0.3436, 0.6548], ["O", 0.6067, 0.1776, 0.7033], ["Ge", 0.0662, 0.8883, 0.8449], ["O", 0.6523, 0.7958, 0.963], ["Al", 0.3951, 0.9539, 0.7831], ["O", 0.0175, 0.6108, 0.7561], ["Ge", 0.6502, 0.8204, 0.6919], ["Ge", 0.6784, 0.6641, 0.9437], ["O", 0.1479, 0.8158, 0.9616], ["O", 0.3171, 0.0684, 0.7843], ["O", 0.3941, 0.5172, 0.7526], ["O", 0.5179, 0.4957, 0.9635], ["O", 0.3716, 0.8866, 0.9066], ["Al", 0.4279, 0.0199, 0.9331], ["O", 0.5413, 0.6348, 0.6997], ["Ge", 0.0451, 0.6603, 0.6764], ["O", 0.3744, 0.9134, 0.8241], ["O", 0.2521, 0.232, 0.7631], ["O", 0.6715, 0.3504, 0.9637], ["O", 0.3453, 0.3868, 0.7049], ["O", 0.5442, 0.3473, 0.7517], ["O", 0.9667, 0.9993, 0.7654], ["O", 0.3092, 0.6407, 0.9637], ["O", 0.7286, 0.648, 0.7496], ["O", 0.0407, 0.0074, 0.8209], ["O", 0.0308, 0.4243, 0.866], ["Al", 0.9214, 0.0557, 0.7303], ["O", 0.1757, 0.3413, 0.9633], ["Al", 0.8908, 0.7673, 0.7282], ["Ge", 0.2198, 0.7448, 0.8353], ["O", 0.8616, 0.0766, 0.9116], ["Al", 0.1924, 0.4677, 0.8435], ["Al", 0.1643, 0.1713, 0.6721], ["O", 0.2683, 0.0661, 0.8572], ["Al", 0.5089, 0.3272, 0.937], ["O", 0.3675, 0.173, 0.9604], ["Al", 0.9523, 0.5245, 0.8843], ["Al", 0.7325, 0.2575, 0.9394], ["Al", 0.6654, 0.495, 0.667], ["Al", 0.8267, 0.9285, 0.8853], ["O", 0.4751, 0.6997, 0.8109], ["O", 0.5603, 0.1933, 0.9208], ["O", 0.3622, 0.5735, 0.9115], ["O", 0.2322, 0.4165, 0.8088], ["Al", 0.7201, 0.3771, 0.8288], ["O", 0.4957, 0.0021, 0.6547], ["O", 0.2904, 0.789, 0.7667], ["O", 0.0926, 0.1612, 0.7115], ["O", 0.9156, 0.6333, 0.9091], ["O", 0.1543, 0.8133, 0.6546], ["O", 0.8553, 0.3945, 0.7039], ["Ge", 0.1892, 0.7813, 0.7348], ["Al", 0.0204, 0.6595, 0.9417], ["Al", 0.4787, 0.9944, 0.6939], ["O", 0.0791, 0.8712, 0.7443], ["O", 0.1355, 0.5986, 0.9164], ["Al", 0.4371, 0.2701, 0.7839], ["O", 0.9353, 0.6904, 0.7002], ["O", 0.8031, 0.345, 0.7577], ["Al", 0.3117, 0.7101, 0.8985], ["O", 0.8991, 0.8212, 0.8659], ["O", 0.3134, 0.1666, 0.6552], ["O", 0.1108, 0.7555, 0.8649], ["O", 0.0919, 0.3164, 0.9149], ["O", 0.7536, 0.7609, 0.8083], ["Al", 0.0003, 0.6143, 0.7946], ["Ge", 0.2051, 0.4933, 0.9388], ["Al", 0.7673, 0.6336, 0.8857], ["O", 0.8236, 0.1788, 0.6549], ["O", 0.8098, 0.5284, 0.8029], ["O", 0.2988, 0.6607, 0.8595], ["Al", 0.9826, 0.4575, 0.7333]]}, "definitions": "The barrier for holes is the channel's valence edge less the insulator's, and that for electrons is the insulator's conduction edge less the channel's. By our own rule, the glass's valence edge passes over one filled level for every 20 anions, which in oxides usually puts it 0.2 to 0.7 eV under the highest, and with nitrogen can put it further. Its conduction edge passes over up to as many empty levels that are spread over fewer than ten atoms.", "run_times": ["r²SCAN and HSE06 on the channel's crystal (8 atoms): 8 s on 16 vCPUs (Intel Xeon).", "melt, quench and vibrations of the glass with PET-MAD, 6 runs (122 atoms): 4,022 to 5,899 s each on 4 vCPUs (AMD EPYC).", "r²SCAN relaxation of the glass in the DFT code, 5 runs (122 atoms): 102 to 635 s each on 16 vCPUs (AMD EPYC, Intel Xeon).", "levels of the glass in the DFT code, once with HSE06 and twice with dielectric-dependent PBE0, 5 runs (122 atoms): 272 to 422 s each on 16 vCPUs (AMD EPYC).", "r²SCAN relaxation of the glass in the DFT code, with no result: 557 s on 16 vCPUs (Intel Xeon).", "melt and quench of the insulator on the channel with PET-MAD, 10 runs (294 atoms): 776 to 1,284 s each on 16 vCPUs (AMD EPYC, Intel Xeon).", "r²SCAN relaxation of the stack in the DFT code, 10 runs (390 atoms): 145 to 446 s each on 16 vCPUs (AMD EPYC, Intel Xeon)."]}